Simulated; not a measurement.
{"formula": "LaCo2GeP", "space_group": "I4mm", "property": "magnetocrystalline anisotropy and orbital moments", "method": {"name": "r²SCAN with spin–orbit coupling, in the projected form, by second variation, summed by tetrahedra, without the spins' canting", "program": "dft", "known_error": "On 20 ferromagnetic metals in our tests, given their measured structures and orders, it had the measured easy direction for 16 and the anisotropy constant within a factor of two for 10, but another order can reverse its sign. r²SCAN has no unique form for spins that can tilt. On 60 random magnets with small cells, in the DFT code but with smearing, older PAW data and coarser k-meshes, the spin–orbit part in its multicollinear form, which we trust less, differed from the projected form's by a median of 21%, and had the other sign for 6."}, "notes": ["These values belong to the calculated collinear order, which may well not be the real one, and another order would have others.", "The anisotropy is for 0 K, and includes the dipolar energy. We haven't tested the orbital moments against measurements.", "The remaining notes are on the crystal's structure and ground state.", "r²SCAN can give a metal moments that are too large, or that the real one lacks, and can choose the wrong order."], "structure": {"cell": {"a": 4.034, "c": 10.037}, "sites": [["La", "2a", 0, 0, 0], ["Co", "4b", 0, 0.5, 0.2392], ["Ge", "2a", 0, 0, 0.3585], ["P", "2a", 0, 0, 0.6433]], "relaxed_in": "r²SCAN", "starting_structure": "a calculated one from the Open Quantum Materials Database"}, "values": {"anisotropy_constant_MJ_per_m3": -1.11, "anisotropy_energy_meV_per_magnetic_atom": -0.28, "easy_plane_at_right_angles_to": "c", "direction_is_clear_of_the_k_point_error": true, "field_that_turns_it_out_of_the_plane_T": 11, "spin_magnetisation_T": 0.25, "orbital_moments_μB": {"spins along c": {"Co": 0.034, "P": 0.002}, "spins along a": {"Co": 0.035, "P": 0.001}}}, "ground_state": {"method": "r²SCAN", "program": "dft", "energy_above_hull_meV_per_atom": 0, "magnetic_order": "ferromagnetic"}, "notes_on_the_results": {"notes": ["Spin–orbit coupling is added to the collinear state by second variation. In r²SCAN the spin moments within atomic spheres are Co 0.92 μB.", "The spins lie in the plane at right angles to c. Along c they cost 0.284 meV per magnetic atom more, so K = −1.11 MJ/m³, to within about 0.02 from the k-points and how they are summed.", "In meV per magnetic atom, the energy along a less that along c is made of −0.269 from spin–orbit coupling in second variation with smearing, −0.010 from removing the smearing and −0.005 from the dipolar fields between the atoms (without a sample's shape). Half the change in each element's spin–orbit energy is La −0.083, Co −0.209, Ge +0.028, P +0.004. That splits what two elements cause together equally between them, and would add up to the first part if second order were exact.", "Orbital moments are means over a site's atoms, projected on orthogonalised (Löwdin) atomic orbitals, in second variation, and positive where parallel to the atom's spin.", "As a magnet it has no easy axis, and so no magnetic hardness.", "The dipolar part is summed over the spin density of the run without spin–orbit coupling. It leaves out each atom's field on itself, taking an atom to be all the points that lie nearest to it. With touching spheres as the atoms, it would be −0.004 meV per magnetic atom, in place of −0.005.", "In its projected form, r²SCAN sees the spin density only along the direction that is being tested, so a tilt of the spins away from that direction has no exchange field. Symmetry lets the spins cant when they lie along some of these directions. The projected form leaves out the energy of that canting, which can exceed the whole anisotropy, and reverse its sign.", "The finest k-mesh has 4,096 points. The directions' energies are summed on it by tetrahedra, which have no smearing but converge more slowly with the k-mesh. The density, the spin and orbital moments and the elements' shares have a Gaussian smearing of 0.1 eV. The PAW data and the cutoff, of 561 eV, are the defaults of the DFT code."]}, "run_times": {"this_property": ["r²SCAN single point (5 atoms, 512 k-points, spin-polarised): 31 s on 4 vCPUs (Intel Xeon).", "NumPy and SciPy, dipolar sum over the spin density: 4 s on 4 vCPUs (Intel Xeon).", "r²SCAN single point with force-theorem magnetic anisotropy, continued from the converged state, 2 runs (5 atoms, 512 k-points, spin-polarised): 66 s and 4.3 min (4,096-point k-mesh for the non-self-consistent bands) on 4 vCPUs (Intel Xeon).", "Together these used 24 vCPU-minutes."]}}